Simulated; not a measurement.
{"formula": "Si3N4", "crystal": "β-Si3N4", "space_group": "P6_3/m", "property": "how much a point defect lowers the lattice thermal conductivity", "of": {"defect": "K on Si's site", "site": "6h (0.1754, 0.406, 0.25)", "charge": -3, "unpaired_electrons": 0, "guest's_distance_from_that_site_in_r²SCAN_Å": 2.32, "masses_amu": {"K": 39.1, "Si": 28.1}, "1e20_per_cm3_as_percent_of_the_atoms": 0.1}, "series": ["Defects on Si's site in β-Si3N4, at a charge of −3, as scatterers of heat", "K on Si's site in β-Si3N4, at each charge, as a scatterer of heat", "K on Si's site in different crystals, at a charge of −3, as a scatterer of heat"], "method": {"programs": "VASP 6.6.1 for the forces, phono3py 4.13 for three-phonon scattering and the Boltzmann equation, FourPhonon 1.3 for four-phonon scattering, and our own scripts for the sum over the three lowest branches, isotope scattering (by Tamura's formula), relaxations, force constants and T-matrix", "steps": ["The defect's spin and starting structure were taken from a separate search of ours in VASP, among several structures. By that search's energies in r²SCAN, set against HSE06's band edges, this is its stable charge for Fermi levels from 3.11 to 5.77 eV above the valence-band top, in a gap of 5.77 eV.", "It was relaxed in r²SCAN in supercells of 84 and 210 sites, and from r²SCAN's structure in HSE06 and in PBEsol in 84, each at that method's own lattice constants, in a uniform background charge. Its distances and stretching constants are given for the large supercell in r²SCAN, and for the small one in the other two.", "In each of those, force constants were calculated for the guest and its first neighbours, and for any far-moved or spin-bearing atoms and their neighbours, by moves of ±0.02 Å, with symmetry used for equivalent atoms. In r²SCAN's small supercell that was done for the nearest 24 atoms, out to about the second neighbours, and every method takes the outer ones' part from there. HSE06 and PBEsol take the change from the small supercell to the large one from r²SCAN. Further out, to about 9 Å, the change in the force constants comes from the defect's strain and the pure crystal's third-order constants.", "Each phonon's rate of scattering is the T-matrix's, which holds to all orders for one defect in an endless crystal (after Mingo and others, 2010). It's averaged over the defect's orientations, multiplied by the concentration, and added to the phonon's other rates. A rate that is given for a frequency is a weighted mean over the phonons within about 12% of it, each scaled to it as the fourth power (or within about 20% and as the square, for the pure crystal's). So near a sharp resonance it can be far from the rate at that very frequency. Mass and bonds interfere, so their separate parts don't add up to the whole. A resonance here is a frequency at which one scattering channel's phase shift rises through an odd multiple of π/2, where that channel scatters as strongly as it can. It may be sharp or very broad, and is counted only if the shift goes on by at least 0.1π before it falls back. The shifts are found with the crystal's spectrum smoothed over about 0.2% of its highest frequency, so a resonance that needs a sharper feature of that spectrum, such as a flat band's edge, isn't counted. In 200 tests on coarser grids of frequencies and wavevectors, 96% gave the same result within 3%. In the others the lowest resonance moved by up to 60%, or was found on only one grid.", "The pure crystal was relaxed in each method, at 0 K and with no thermal expansion. HSE06's was relaxed in r²SCAN with the hybrid's change in the forces and stress added, as found in a supercell of 84 atoms.", "Its harmonic force constants come from moving each atom by ±0.02 Å, in r²SCAN in a supercell of 210 atoms. HSE06's and PBEsol's are those, plus the method's own difference from r²SCAN in 84 atoms. Each supercell has one k-point, away from Γ, and a cutoff of 420 eV. The dipoles' long-range part has VASP's Born charges in PBEsol, and the electronic permittivity in r²SCAN from our DFT code. It's multiplied by 1.01 in HSE06 and 0.93 in PBEsol, as fitted to their distant force constants.", "Its third- and fourth-order constants were fitted to the forces in small, randomly shaken supercells, in r²SCAN and in PBEsol. HSE06 has no fit of its own. It takes r²SCAN's, with the third order multiplied by 1.01, the ratio of the two methods' cubic forces in one shaken supercell.", "The conductivity is the lattice's alone, with three-phonon, four-phonon and natural isotope scattering, and is a mean over directions unless one is named. Relaxation times were summed over a mesh of 1,701 wavevectors, except in the three lowest branches, which our own script summed over 6,000 distinct ones that crowd towards Γ. There the three- and four-phonon rates are interpolated, with the three-phonon ones near Γ calculated on meshes two and four times as fine. For longer waves than were calculated, both are taken to fall as the square of the frequency. What the full solution of the Boltzmann equation adds to the relaxation times' result was taken from a mesh of 275 wavevectors, and the tunnelling between branches was added."], "known_error": "This method missed our pass mark against measurements at 300 K. For 11 impurities that give few free carriers, r²SCAN's added thermal resistivity is typically off by a factor of 1.6, either way, where the mark was 1.5. The worst three are off by 2.5 to 3, and the conductivity itself typically by 22%. Of 21 pairs of their samples that differ clearly, 15 are in the right order. A twelfth impurity gave no result. It's much worse for dopants that give free carriers. For five in Si, 3C-SiC and GaN, the measured added resistivity is typically four times r²SCAN's, and can be far more, probably because the carriers' own scattering is left out. So these values aren't those of a crystal with that many free carriers. The change in the force constants is cut off beyond the nearest atoms, in every method alike. Against r²SCAN's own forces for a frozen sound wave, on ten dopants, that put the bonds' part of the scattering off by about 10% in the middle of the acoustic band, and by a typical factor of 1.5 (2.7 at worst) at the lowest frequencies tested, either way. Against published calculations of 12 defects, r²SCAN's added resistivity is within 40% for nine. For three shallow dopants it's about two to four times smaller than theirs, which we haven't explained."}, "results": {"r²SCAN": {"mean_conductivity_at_300_K_without_free_carriers_W_per_m_K": {"pure": 208, "1e17 per cm³": 207, "1e18 per cm³": 201, "1e19 per cm³": 164, "1e20 per cm³": 80.9, "1e21 per cm³": 32.5}, "defects_per_cm3_that_lower_it_by": {"a tenth": 3.7e+18, "half": 5.2e+19}, "with_1e20_defects_per_cm3": {"fall_at_300_K_percent": 61, "added_thermal_resistivity_at_300_K_m_K_per_kW": 7.6, "conductivity_at_300_K_with_part_of_the_scattering_W_per_m_K": {"the change of mass alone": 193, "the change of the bonds alone": 83.1}, "other_conductivities_W_per_m_K": {"across c, at 300 K": {"pure": 143, "with_defects": 64.9}, "along c, at 300 K": {"pure": 337, "with_defects": 113}, "at 200 K": {"pure": 395, "with_defects": 119}, "at 400 K": {"pure": 137, "with_defects": 63.6}, "at 600 K": {"pure": 80.8, "with_defects": 46.2}, "with boundaries that limit free paths to 20 nm, at 300 K": {"pure": 25.1, "with_defects": 15.2}, "with boundaries that limit free paths to 100 nm, at 300 K": {"pure": 66.8, "with_defects": 27.6}, "with boundaries that limit free paths to 1000 nm, at 300 K": {"pure": 143, "with_defects": 46.8}}, "below_which_half_of_the_heat_is_carried_by_relaxation_times_at_300_K": {"frequency_THz": {"pure": 5.0}, "free_path_nm": {"pure": 260}}, "mean_scattering_rates_of_phonons_at_300_K_per_ns": {"2 THz": {"by_the_defects": 1.6, "by_their_mass_alone": 0.021, "by_their_bonds_alone": 1.4, "in_the_pure_crystal": 5.8}, "3 THz": {"by_the_defects": 130, "by_their_mass_alone": 0.15, "by_their_bonds_alone": 29, "in_the_pure_crystal": 13}, "4 THz": {"by_the_defects": 27, "by_their_mass_alone": 0.38, "by_their_bonds_alone": 43, "in_the_pure_crystal": 17}, "6 THz": {"by_the_defects": 170, "by_their_mass_alone": 3.1, "by_their_bonds_alone": 190, "in_the_pure_crystal": 37}, "8 THz": {"by_the_defects": 240, "by_their_mass_alone": 9.4, "by_their_bonds_alone": 240, "in_the_pure_crystal": 52}, "12 THz": {"by_the_defects": 210, "by_their_mass_alone": 9.5, "by_their_bonds_alone": 210, "in_the_pure_crystal": 86}}}, "lowest_resonance": {"frequency_THz": 3.0}, "the_guest's_neighbours": [{"to": "1 N", "distance_Å": 2.41, "stretching_constant_eV_per_Å2": 4.6}, {"to": "1 N", "distance_Å": 2.53, "stretching_constant_eV_per_Å2": 2.9}, {"to": "2 N", "distance_Å": 2.62, "stretching_constant_eV_per_Å2": 1.6}, {"to": "1 N", "distance_Å": 4.15, "stretching_constant_eV_per_Å2": -0.2}], "Si's_neighbours_in_the_pure_crystal": [{"to": "4 N", "distance_Å": 1.73, "stretching_constant_eV_per_Å2": 15.8}], "principal_stiffnesses_against_moving_that_atom_alone_eV_per_Å2": {"K": [3.1, 8.2, 16.1], "Si in the pure crystal": [33.6, 36.5, 38.8]}}, "HSE06": {"mean_conductivity_at_300_K_without_free_carriers_W_per_m_K": {"pure": 207, "1e17 per cm³": 207, "1e18 per cm³": 201, "1e19 per cm³": 163, "1e20 per cm³": 80.1, "1e21 per cm³": 32.3}, "defects_per_cm3_that_lower_it_by": {"a tenth": 3.6e+18, "half": 5.1e+19}, "with_1e20_defects_per_cm3": {"fall_at_300_K_percent": 61, "added_thermal_resistivity_at_300_K_m_K_per_kW": 7.7, "conductivity_at_300_K_with_part_of_the_scattering_W_per_m_K": {"the change of mass alone": 193, "the change of the bonds alone": 82.3}, "other_conductivities_W_per_m_K": {"across c, at 300 K": {"pure": 143, "with_defects": 64.4}, "along c, at 300 K": {"pure": 336, "with_defects": 111}, "at 200 K": {"pure": 391, "with_defects": 117}, "at 400 K": {"pure": 137, "with_defects": 63.3}, "at 600 K": {"pure": 81.0, "with_defects": 46.1}, "with boundaries that limit free paths to 20 nm, at 300 K": {"pure": 25.3, "with_defects": 15.4}, "with boundaries that limit free paths to 100 nm, at 300 K": {"pure": 67.2, "with_defects": 27.6}, "with boundaries that limit free paths to 1000 nm, at 300 K": {"pure": 143, "with_defects": 46.5}}, "below_which_half_of_the_heat_is_carried_by_relaxation_times_at_300_K": {"frequency_THz": {"pure": 5.0}, "free_path_nm": {"pure": 260}}, "mean_scattering_rates_of_phonons_at_300_K_per_ns": {"2 THz": {"by_the_defects": 1.5, "by_their_mass_alone": 0.02, "by_their_bonds_alone": 1.3, "in_the_pure_crystal": 6.0}, "3 THz": {"by_the_defects": 130, "by_their_mass_alone": 0.15, "by_their_bonds_alone": 29, "in_the_pure_crystal": 13}, "4 THz": {"by_the_defects": 27, "by_their_mass_alone": 0.38, "by_their_bonds_alone": 41, "in_the_pure_crystal": 17}, "6 THz": {"by_the_defects": 170, "by_their_mass_alone": 3.1, "by_their_bonds_alone": 190, "in_the_pure_crystal": 37}, "8 THz": {"by_the_defects": 240, "by_their_mass_alone": 9.3, "by_their_bonds_alone": 240, "in_the_pure_crystal": 53}, "12 THz": {"by_the_defects": 210, "by_their_mass_alone": 9.4, "by_their_bonds_alone": 210, "in_the_pure_crystal": 86}}}, "lowest_resonance": {"frequency_THz": 3.0}, "the_guest's_neighbours": [{"to": "1 N", "distance_Å": 2.41, "stretching_constant_eV_per_Å2": 4.6}, {"to": "1 N", "distance_Å": 2.52, "stretching_constant_eV_per_Å2": 2.9}, {"to": "2 N", "distance_Å": 2.61, "stretching_constant_eV_per_Å2": 1.5}, {"to": "1 N", "distance_Å": 4.16, "stretching_constant_eV_per_Å2": -0.2}], "Si's_neighbours_in_the_pure_crystal": [{"to": "4 N", "distance_Å": 1.73, "stretching_constant_eV_per_Å2": 16.1}], "principal_stiffnesses_against_moving_that_atom_alone_eV_per_Å2": {"K": [3.1, 7.9, 15.8], "Si in the pure crystal": [33.9, 37.0, 39.3]}}, "PBEsol": {"mean_conductivity_at_300_K_without_free_carriers_W_per_m_K": {"pure": 165, "1e17 per cm³": 164, "1e18 per cm³": 160, "1e19 per cm³": 132, "1e20 per cm³": 66.1, "1e21 per cm³": 26.2}, "defects_per_cm3_that_lower_it_by": {"a tenth": 4.1e+18, "half": 5.6e+19}, "with_1e20_defects_per_cm3": {"fall_at_300_K_percent": 60, "added_thermal_resistivity_at_300_K_m_K_per_kW": 9.1, "conductivity_at_300_K_with_part_of_the_scattering_W_per_m_K": {"the change of mass alone": 155, "the change of the bonds alone": 67.6}, "other_conductivities_W_per_m_K": {"across c, at 300 K": {"pure": 113, "with_defects": 52.7}, "along c, at 300 K": {"pure": 267, "with_defects": 92.7}, "at 200 K": {"pure": 306, "with_defects": 94.1}, "at 400 K": {"pure": 110, "with_defects": 52.6}, "at 600 K": {"pure": 65.5, "with_defects": 38.5}, "with boundaries that limit free paths to 20 nm, at 300 K": {"pure": 23.3, "with_defects": 14.2}, "with boundaries that limit free paths to 100 nm, at 300 K": {"pure": 59.0, "with_defects": 25.1}, "with boundaries that limit free paths to 1000 nm, at 300 K": {"pure": 118, "with_defects": 41.0}}, "below_which_half_of_the_heat_is_carried_by_relaxation_times_at_300_K": {"frequency_THz": {"pure": 4.9}, "free_path_nm": {"pure": 210}}, "mean_scattering_rates_of_phonons_at_300_K_per_ns": {"2 THz": {"by_the_defects": 2.3, "by_their_mass_alone": 0.025, "by_their_bonds_alone": 2.0, "in_the_pure_crystal": 7.8}, "3 THz": {"by_the_defects": 92, "by_their_mass_alone": 0.16, "by_their_bonds_alone": 76, "in_the_pure_crystal": 17}, "4 THz": {"by_the_defects": 28, "by_their_mass_alone": 0.42, "by_their_bonds_alone": 33, "in_the_pure_crystal": 21}, "6 THz": {"by_the_defects": 190, "by_their_mass_alone": 3.7, "by_their_bonds_alone": 200, "in_the_pure_crystal": 45}, "8 THz": {"by_the_defects": 250, "by_their_mass_alone": 8.5, "by_their_bonds_alone": 250, "in_the_pure_crystal": 66}, "12 THz": {"by_the_defects": 210, "by_their_mass_alone": 9.9, "by_their_bonds_alone": 210, "in_the_pure_crystal": 110}}}, "lowest_resonance": {"frequency_THz": 2.8}, "the_guest's_neighbours": [{"to": "1 N", "distance_Å": 2.42, "stretching_constant_eV_per_Å2": 4.1}, {"to": "1 N", "distance_Å": 2.54, "stretching_constant_eV_per_Å2": 2.6}, {"to": "2 N", "distance_Å": 2.61, "stretching_constant_eV_per_Å2": 1.4}, {"to": "1 N", "distance_Å": 4.14, "stretching_constant_eV_per_Å2": -0.1}], "Si's_neighbours_in_the_pure_crystal": [{"to": "4 N", "distance_Å": 1.74, "stretching_constant_eV_per_Å2": 15.6}], "principal_stiffnesses_against_moving_that_atom_alone_eV_per_Å2": {"K": [2.9, 7.3, 14.5], "Si in the pure crystal": [31.8, 35.1, 37.2]}}}, "agreement": "At 300 K, 1e20 of these defects per cm³ lower the mean conductivity by 61% in r²SCAN, 61% in HSE06 and 60% in PBEsol. So the methods agree closely on the added resistivity, whose largest value is 1.20 times the smallest. Beside that of the Si that it replaces, the guest's mean stiffness is 75% lower in r²SCAN, 76% lower in HSE06 and 76% lower in PBEsol. In every method the change of the bonds alone scatters more than that of mass. The lowest resonance is at 3.0 THz in r²SCAN, 3.0 THz in HSE06 and 2.8 THz in PBEsol.", "structure": {"host": {"cell_in_Å": {"r²SCAN": {"a": 7.605, "c": 2.906}, "HSE06": {"a": 7.598, "c": 2.902}, "PBEsol": {"a": 7.626, "c": 2.911}}, "sites_in_r²SCAN": [["Si", "6h", 0.1754, 0.406, 0.25], ["N", "2c", 0.3333, 0.6667, 0.25], ["N", "6h", 0.3303, 0.299, 0.25]], "starting_structure": "a measured one from the Crystallography Open Database"}, "the_guest's_place_in_r²SCAN_as_fractions_of_the_cell": [0.022, 0.055, 0.25], "nearby_atoms_in_r²SCAN_in_Å_from_the_guest_with_x_along_a_and_y_in_the_plane_of_a_and_b": [["K", 0.0, 0.0, 0.0], ["N", 1.68, 1.73, 0.0], ["N", -2.52, -0.17, 0.0], ["N", -1.12, 1.75, 1.6], ["N", -1.12, 1.75, -1.6], ["N", 1.08, -2.54, 0.0], ["N", 2.45, -0.56, 1.45], ["N", 2.45, -0.56, -1.46], ["Si", -2.24, -1.88, 0.0], ["Si", 2.52, -1.51, 0.0], ["Si", 2.32, 1.24, 1.42], ["Si", -2.45, 0.82, 1.48], ["Si", -2.45, 0.82, -1.48], ["Si", 2.32, 1.24, -1.42], ["N", -1.33, -2.3, 1.44], ["N", -1.33, -2.3, -1.44]]}, "notes": {"on all the methods": ["These values are for this defect alone, spread at random, with no clusters or precipitates. The higher concentrations may be far more than the crystal can dissolve.", "A charged defect comes with free carriers or with other defects that balance its charge, and their own scattering is left out, as is any heat that carriers conduct. For a shallow dopant, the free carriers can scatter more than the dopant does.", "The charge's pull on the ions is included only within the supercell. In 16 tests in r²SCAN, carrying it on to 11 Å by Coulomb's law typically raised the added resistivity by about 10% (from −4 to +21%), so it's probably a little low here, unless other charges screen that pull. The rates at the lowest frequencies typically rose by half, and at most nearly threefold, while some others fell. In 56 more tests it moved the lowest resonance by over 10% in about a tenth, and at most by a factor of two.", "In r²SCAN the guest has moved 2.3 Å off the site of the Si that it replaces, so it isn't a plain substitution, and is more like an interstitial beside a vacancy.", "In r²SCAN the defect has less symmetry in the small supercell than in the large one. So where HSE06 and PBEsol split neighbours or stiffnesses that are alike in r²SCAN, that's probably their small supercell's doing.", "Spin–orbit coupling is left out.", "In r²SCAN, the added resistivity at 1e20 per cm³ changes by 1.3% without the finest mesh of wavevectors, by relaxation times, and by 0.57% if the second neighbours' own force constants come from the strain alone.", "Our conductivity of pure β-Si3N4 is about twice the measured one in r²SCAN and HSE06, and 1.5 times in PBEsol. Li and others (1999) found 69 W/(m K) across c and 180 along it, in single grains of a ceramic, and Tatsumi, Togo and Tanaka (arXiv:1612.08480), who quote that, calculated nearly the same. We haven't explained the gap, though fresh force constants in PBEsol gave our own value again within 5%. So our conductivities, and the shares by which defects lower them, may be much too high.", "The pure crystal's own force constants and scattering rates were calculated once beforehand, in 600 core-hours, which the runs below leave out.", "VASP prints its BRMIX warning once in a charged cell's first, rough run, since that starts from neutral atoms' density. That one is harmless."], "on r²SCAN": ["One distortion of the atoms around the defect is nearly unstable, with 4.8% of its stiffness in the pure crystal. Small errors in the force constants then matter much, so these values are rough."], "on HSE06": ["One distortion of the atoms around the defect is nearly unstable, with 4.7% of its stiffness in the pure crystal. Small errors in the force constants then matter much, so these values are rough."], "on PBEsol": ["One distortion of the atoms around the defect is nearly unstable, with 4.5% of its stiffness in the pure crystal. Small errors in the force constants then matter much, so these values are rough."]}, "run_times": ["r²SCAN relaxation in VASP (84 atoms): 486 s on 16 vCPUs (AMD EPYC).", "r²SCAN force constants in VASP, 4 runs (84 atoms): 934 to 2,156 s each on 16 vCPUs (AMD EPYC, Intel Xeon).", "the change in the force constants, and the supercell's stability, 4 runs: 2 to 3 s each on 4 vCPUs (AMD EPYC, Intel Xeon).", "r²SCAN relaxation in VASP (210 atoms): 1,417 s on 32 vCPUs (AMD EPYC).", "r²SCAN force constants in VASP, 4 runs (210 atoms): 1,356 to 2,314 s each on 32 vCPUs (AMD EPYC, Intel Xeon).", "the T-matrix, and the Boltzmann equation in phono3py, 3 runs: 166 to 258 s each on 16 vCPUs (AMD EPYC, Intel Xeon).", "the scattering's phase shifts, for any resonances, 3 runs: 87 to 88 s each on 16 vCPUs (Intel Xeon).", "HSE06 relaxation in VASP (84 atoms): 531 s on 16 vCPUs (AMD EPYC).", "HSE06 force constants in VASP, 3 runs (84 atoms): 977 to 2,482 s each on 16 vCPUs (AMD EPYC, Intel Xeon).", "PBEsol relaxation in VASP (84 atoms): 229 s on 16 vCPUs (AMD EPYC).", "PBEsol force constants in VASP (84 atoms): 799 s on 16 vCPUs (AMD EPYC)."]}